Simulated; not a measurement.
{"step": "Rh(C2H5)(CO)2* + H* → Rh(CO)2* + C2H6*", "face": "RhAl(110)", "about": "Part of a network of reactions for the thermal atomic layer deposition of RhAl on itself. The slab was cut from the crystal at rev-vdW-DF2's lattice (a = 2.990 Å), and is 6.4 Å thick, with its lowest 50% of atoms held and Al and Rh outermost. In rev-vdW-DF2 it had the lowest surface energy of 8 endings of 5 low-index faces that aren't polar, each in its smallest cell, at chemical potentials midway between those of the film's equilibria with its two neighbouring solids. In rev-vdW-DF2's tests of this slab with Cl, CO and an adatom, a finer k-mesh than the energies' moved an energy of adsorption by up to 0.04 eV (2.3%), a wider cell (where the site was the same) by 0.009 eV (0.5%), and more held layers by 0.06 eV (3.7%), where the percentages are of those energies' mean size.", "method": "Plane-wave PAW DFT in our DFT code. rev-vdW-DF2 made the structures and vibrations, from starts that learned potentials proposed, and r²SCAN+rVV10, optB88-vdW and RPBE are single points on those structures. optB88-vdW is close kin to rev-vdW-DF2, so their agreement shows little, and RPBE has no dispersion, so it binds large fragments too weakly. A star marks what is adsorbed. Each fragment is alone in its cell on a clean face, where a film that grows is crowded and rough. Energies are electronic, with no zero-point energy unless they say so. The slab is Al32Rh32, with its lowest 32 atoms held, in a cell of 1.01 nm² by 25 Å, with a dipole correction. Its k-mesh is 2×2 shifted for structures and 3×3 for energies, which are extrapolated from a Gaussian smearing of 0.2 eV. Each energy had a search for lower electronic states. rev-vdW-DF2's also tested for a magnet, and the other methods have spin only where it found one. Wavenumbers are with the slab held still, so by the reduced mass the stretch of a bond to one of its atoms is too low, by up to about half where that atom is much the lighter. Reactants and products are each at their lowest found, and apart, from runs that aren't among those timed here. Atoms count as bonded within 1.22 times the sum of their covalent radii plus 0.1 Å, and hollows of different stacking aren't told apart.", "search": "The learned potential PET-MAD began 18 scans and 40 guesses with the bonds half made, and refined the lowest, which it also tried at 24 other places. Another learned potential climbed from 32 copies of the lowest tops. DFT tried 4 of the lowest paths, and a lower one may exist. Moves between sites and conformers are taken to be faster than the step. One calculator jumped between all these structures, which is the likely cause of any warning on its trajectory's energy.", "known_errors": ["Against 15 barriers of small molecules on Ru, Rh, Ir and NiAl, derived from measurements (three are those of functionals that match molecular beams, one of them RPBE), the mean absolute error was 0.41 eV (46% of the mean size) in rev-vdW-DF2, 0.50 (55%) in r²SCAN+rVV10, 0.35 (39%) in optB88-vdW and 0.16 (18%) in RPBE. On average rev-vdW-DF2 put the 7 from the gas 0.56 eV (77%) too low, the 5 splittings on the surface 0.29 eV (31%) too low and the 3 recombinations 0.28 eV (22%) too high. In rev-vdW-DF2, 29 differences between them of over 0.2 eV (0.87 on average) were 58% off, and 86% had the right sign. So rev-vdW-DF2 missed our pass mark (0.2 eV and 25%, with differences under 50% off and 85% right in sign). RPBE met it. Trends between faces are barely tested. No measured case had a halogen, a precursor or a large ligand, or was on Mo or a silicide.", "In all 26 whole reactions that were checked against tabulated enthalpies (of metal halides, carbonyls and RuO₄), all four methods put the way from the gaseous precursor to the film too far uphill, by a mean 1.6 to 1.9 eV a molecule (47% to 57% of the mean size). Their spread doesn't show this error, and how it's shared among the steps is unknown.", "A random 162 steps were searched again on PET-MAD alone, about three times as hard and from another seed. In rev-vdW-DF2 its top was over 0.1 eV lower (about 14% of a typical barrier) in 24, and that much higher in 11. Only 10 of the lower ones were converged saddles that lead to the products, and those were at most 0.5 eV lower.", "As a test of the program alone, VASP made r²SCAN+rVV10 single points on the same structures for 1099 steps of smaller fragments without spin. Its barriers differed from our DFT code's by a mean 0.004 eV (0.6% of their mean size), and by at most 0.03."], "outcome": "The top is a saddle that was converged on DFT's forces, with a negative curvature along its mode. DFT relaxations from its two sides gave the structures before and after it. Those could stop at 0.05 eV/Å, so either may be a shelf and no true minimum.", "top_above_the_reactants_eV": {"rev-vdW-DF2": 0.53, "r²SCAN+rVV10": 0.54, "optB88-vdW": 0.53, "RPBE": 0.48, "range": "0.06 eV, 12% of their mean size (0.01 eV without RPBE)"}, "reaction_energy_eV": {"rev-vdW-DF2": -0.52, "r²SCAN+rVV10": -0.5, "optB88-vdW": -0.59, "RPBE": -0.79, "range": "0.29 eV, 48% of their mean size (0.09 eV without RPBE)", "signs": "agree"}, "rates": {"about": "By transition-state theory, at kT/h over the highest in free energy of the top and the two sides, with no tunnelling, diffusion or count of equivalent paths. Where two fragments meet, a constant is per site, and is to be multiplied by both coverages. The adsorbate's atoms vibrate harmonically on a rigid slab, with imaginary modes and those under 50 cm⁻¹ raised to that, which understates the entropy of what is loosely bound.", "°C": [200, 300, 400], "forward": {"rev-vdW-DF2_zero_point_change_to_the_top_eV": 0.02, "rev-vdW-DF2_prefactor_over_the_top_at_300_°C_per_s": "5.1e+12", "log10_rate_constant_per_s": {"rev-vdW-DF2": [6.8, 7.9, 8.6], "r²SCAN+rVV10": [6.6, 7.7, 8.5], "optB88-vdW": [6.8, 7.9, 8.6], "RPBE": [7.3, 8.3, 8.9], "range": [0.7, 0.6, 0.4], "range_without_RPBE": [0.2, 0.2, 0.1]}}, "backward": {"rev-vdW-DF2_zero_point_change_to_the_top_eV": -0.07, "rev-vdW-DF2_prefactor_over_the_top_at_300_°C_per_s": "9.5e+10", "log10_rate_constant_per_s": {"rev-vdW-DF2": [0.6, 2.4, 3.7], "r²SCAN+rVV10": [0.6, 2.4, 3.6], "optB88-vdW": [-0.2, 1.7, 3.1], "RPBE": [-1.9, 0.4, 1.9], "range": [2.5, 2.0, 1.8], "range_without_RPBE": [0.8, 0.7, 0.6]}}}, "in_rev-vdW-DF2": {"apart": {"Rh(C2H5)(CO)2*": "Rh to 2 Al and 2 Rh; C to 1 Rh (×2)", "H*": "H to 1 Al and 2 Rh", "Rh(CO)2*": "Rh to 2 Al and 2 Rh; C to 1 Rh (×2)", "C2H6*": "no bond to the slab"}, "along_the_path": {"before": {"eV_against_the_top_on_the_structures_mesh": -0.07, "parting_Rh1–C2_Å": 2.13, "forming_C2–H13_Å": 2.33, "bonded": "Rh to 2 Al and 2 Rh; C to 1 Rh (×2)"}, "top": {"eV_against_the_top_on_the_structures_mesh": 0.0, "parting_Rh1–C2_Å": 2.18, "forming_C2–H13_Å": 1.79, "bonded": "Rh to 2 Al and 2 Rh; C to 1 Rh (×2)"}, "after": {"eV_against_the_top_on_the_structures_mesh": -1.03, "parting_Rh1–C2_Å": 3.17, "forming_C2–H13_Å": 1.12, "bonded": "Rh to 2 Al and 2 Rh; C to 1 Rh (×2)"}}, "at_the_top": {"bonds_to_the_slab_Å": {"Rh1–Al(s)": [2.43, 2.58], "Rh1–Rh(s)": [2.82, 2.82], "C9–Rh(s)": [2.04], "C11–Rh(s)": [2.04]}, "own_bonds_Å": {"Rh1–C2": 2.18, "C2–C5": 1.52, "Rh1–C9": 2.07, "C9–O10": 1.18, "Rh1–C11": 2.07, "C11–O12": 1.18, "Rh1–H13": 1.59}, "bader_charge_e": -0.91, "bader_charges_e": {"Rh1": -0.35, "C2": -0.09, "C5": 0.02, "C9": 0.81, "O10": -1.11, "C11": 0.81, "O12": -1.11}, "work_function_eV": {"clean": 5.05, "with_it": 4.89}, "d_band_centre_of_the_bonded_atoms_when_clean_eV": -1.61, "largest_move_of_a_slab_atom_Å": 0.16, "wavenumbers_cm-1": "576i 43 57 60 82 115 124 146 154 212 213 236 263 320 376 380 393 442 477 485 532 751 929 975 979 1176 1225 1350 1422 1430 1433 1806 1837 1991 2895 2973 3004 3015 3068", "structure_Å": "Rh1 0.00 0.00 1.83; C2 -0.21 -0.29 3.98; H3 0.23 -1.24 4.33; H4 -1.24 -0.20 4.33; C5 0.64 0.91 4.38; H6 0.22 1.86 4.04; H7 0.67 0.95 5.49; H8 1.68 0.83 4.04; C9 -1.67 1.22 2.01; O10 -2.30 1.63 2.91; C11 1.71 -1.16 2.01; O12 2.31 -1.61 2.92; H13 -0.82 -1.16 2.54; Al(s) -0.88 -1.25 -0.06; Al(s) 0.97 1.37 -0.13; Rh(s) -1.67 1.31 -0.03; Rh(s) 1.79 -1.14 -0.03"}}, "run_times": ["a search for a fragment's poses with the learned potential PET-MAD (76 atoms): 687 s on 16 vCPUs (AMD EPYC).", "a search for a step's saddles with the learned potential PET-MAD (77 atoms): 485 s on 16 vCPUs (AMD EPYC).", "rev-vdW-DF2 search for a saddle and its ends in our DFT code, with the learned potential PET-MAD choosing the steps, 2 runs (77 atoms): 653 to 1,493 s each on 16 vCPUs (AMD EPYC, Intel Xeon).", "rev-vdW-DF2 relaxation of a slab in our DFT code (64 atoms): 21 s on 16 vCPUs (AMD EPYC).", "rev-vdW-DF2 single point on a slab in our DFT code, with a search for lower electronic states, 3 runs (64 to 77 atoms): 12 to 176 s each on 16 vCPUs (AMD EPYC).", "r²SCAN+rVV10 single point on a slab in our DFT code, with a search for lower electronic states, 2 runs (64 to 77 atoms): 72 to 94 s each on 16 vCPUs (AMD EPYC).", "optB88-vdW single point on a slab in our DFT code, with a search for lower electronic states, 2 runs (64 to 77 atoms): 21 to 66 s each on 16 vCPUs (AMD EPYC).", "RPBE single point on a slab in our DFT code, with a search for lower electronic states, 2 runs (64 to 77 atoms): 18 to 71 s each on 16 vCPUs (AMD EPYC, Intel Xeon).", "searches for saddles and their ends with a learned potential, and not DFT (77 atoms): 21 s on one shared H100.", "rev-vdW-DF2 force constants of an adsorbate by finite differences in our DFT code, 3 runs (77 atoms): 289 to 749 s each on 16 vCPUs (AMD EPYC, Intel Xeon)."]}